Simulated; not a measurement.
{"formula": "LaCuTeS", "space_group": "P2_1/c", "property": "point defect", "of": {"defect": "Cu on La's site"}, "method": {"name": "r²SCAN supercell at one k-point, searched from several starting structures in PBEsol, corrected for its size, and set against HSE06's band edges", "program": "VASP 6.6.1, with our DFT code for the band edges and the permittivity, and pydefect 0.10.1 for the correction", "known_error": "This sort of defect wasn't checked systematically, but donors' levels deeper than 0.1 eV were 0.4 eV from measured ones on average, and anion vacancies' 0.6 eV; formation energies were 0.5 eV off for Schottky and Frenkel pairs, nearly all in halides, and a like calculation of neutral oxygen vacancies was 0.8 eV off."}, "notes": ["Charges from 0 to −4 were calculated, in a supercell of 48 atoms whose images lie 10.2 Å apart. There, at one mean-value k-point, away from Γ, VASP relaxed 17 defect structures with PBEsol, and then, with r²SCAN, the best at each charge that the defect held. A relaxation stops, often at its first step in the second functional, once it is predicted to gain under 4 meV more in the first or 8 meV in the second, and that gain is counted. One that runs out of steps may have up to 50 meV left. The size correction (after Kumagai and Oba) uses a static permittivity of 20 to 26 by axis.", "The remaining notes are on the crystal's structure and ground state.", "r²SCAN puts Cu's and Ag's filled d levels too high, so such a compound's gap is typically 0.6 to 1.1 eV too narrow, and can close.", "With spin–orbit coupling a gap in r²SCAN is usually too narrow, so it needn't be nearer the real one than the gap without."], "caution": "Some of these results are doubtful; see the notes after them.", "structure": {"cell": {"a": 6.514, "b": 7.792, "c": 7.512, "beta": 94.69}, "sites": [["La", "4e", 0.1428, 0.0292, 0.2765], ["Cu", "4e", 0.4289, 0.6541, 0.4564], ["Te", "4e", 0.3805, 0.1088, 0.7228], ["S", "4e", 0.0948, 0.7277, 0.4999]], "relaxed_in": "r²SCAN", "starting_structure": "a measured one from the Crystallography Open Database"}, "values": {"host_band_gap_eV": 1.07, "stable_charges": [0, -1, -2], "further_charges_may_be_stable": true, "transition_levels": [{"charges": "0/-1", "above_valence_band_eV": null, "below_conduction_band_eV": null}, {"charges": "-1/-2", "above_valence_band_eV": 0.06, "below_conduction_band_eV": 1.0}], "formation_energy_with_fermi_level_at_valence_band_top_eV": {"0": null, "-1": 2.05, "-2": 2.12}, "formation_energy_with_fermi_level_in_mid_gap_eV": 1.05, "growth_for_these_energies": {"favours_the_defect": "most", "chemical_potentials_from_elements_at_0_K_eV": {"Cu": -0.05, "La": -4.89}, "in_equilibrium_with": ["solid CuTe from our own calculations", "solid LaCuS₂ from our own calculations"]}, "opposite_growth": {"chemical_potentials_from_elements_at_0_K_eV": {"Cu": 0.0, "La": -4.29}, "in_equilibrium_with": ["elemental Cu", "solid La₂TeS₂ (structure by analogy)", "solid La₆Te₁₁ from our own calculations"], "adds_to_formation_energy_eV": 0.55}, "unpaired_electrons": {"-1": 1, "-2": 0}}, "ground_state": {"method": "r²SCAN", "program": "our DFT code", "energy_above_hull_meV_per_atom": 0, "magnetic_order": "none"}, "notes_on_the_results": {"notes": ["Aligned by the mean electrostatic potential, HSE06's valence-band top lies 0.37 eV below r²SCAN's, and its conduction-band bottom level with r²SCAN's, whose gap is 0.69 eV with the supercell's settings. These values leave out spin–orbit coupling, which narrows the ground state's gap by 0.14 eV. Unless it is said below, a deep level stays put while those edges move, so its depth changes by that edge's shift.", "The level (0/−1) isn't given: a further hole may well be held like the one before it, but this method can't show how deeply. It isn't known whether the defect can turn positive. At a charge of −1 the hole has a wide orbital made of the band's own states, so that hole's energy is counted from the valence-band top, and moves with it from r²SCAN to HSE06.", "At a charge of −2, it has 2 S at 2.26 to 2.45 Å, 2 Cu at 2.53 Å and 2 Te at 2.75 to 2.97 Å, where La had 4 S at 2.88 to 3.04 Å, 4 Te at 3.26 to 3.63 Å and 1 Cu at 3.47 Å (of which 3 Te are now 3.58 to 5.27 Å away and 2 S are now 4.53 to 4.60 Å away), and lies 2.0 Å off the site. At a charge of −1, with one unpaired electron and 38% of the atoms' spin on three Cu, three Te and one S, it has 2 S at 2.27 to 2.46 Å, 2 Cu at 2.52 to 2.56 Å and 2 Te at 2.81 to 2.87 Å, where La had 4 S at 2.88 to 3.04 Å, 4 Te at 3.26 to 3.63 Å and 1 Cu at 3.47 Å (of which 3 Te are now 3.50 to 5.17 Å away and 2 S are now 4.43 to 4.52 Å away), and lies 1.9 Å off the site.", "Where Cu has a partly filled d or f shell, its levels are less sure, since r²SCAN misplaces such a shell. Much of the conduction-band bottom lies on La, whose 4f levels r²SCAN misplaces, so the defect's levels are less sure than usual.", "These numbers aren't settled, and are only for information. With the Fermi level at the valence-band top, the formation energy came out at 2.04 eV or less at a charge of 0. A bound isn't a run's energy, but that of the next charge with a weakly bound carrier added.", "With the Fermi level less than 0.01 eV below the conduction-band bottom its energy is below zero, so it would form until it had pushed the Fermi level back.", "Each charge's spin was chosen at a k-point that splits degenerate levels, and in PBEsol unless another came close there, so a higher one may be the true one. At a charge of −2 it has moved so far that it is really an interstitial beside a vacancy. Only the nearest neighbours are listed, so longer bonds may be left out."]}, "run_times": {"this_property": ["Our DFT code, r²SCAN single point (16 atoms, 24 k-points): 17 s on 4 vCPUs (AMD EPYC).", "Our DFT code, HSE06 single point, 2 runs (16 atoms, 48 k-points): 2.9 min each on 32 vCPUs (AMD EPYC).", "Our DFT code, r²SCAN single point with band energies (16 atoms, 54 k-points, bands at 4 k-points): 23 s on 4 vCPUs (AMD EPYC).", "Our DFT code, r²SCAN DFPT Γ-point phonons, permittivity and Born charges with their ground state (16 atoms, 112 k-points, further k-points of its own for the field's response): 10 min on 16 vCPUs (AMD EPYC).", "pydefect, finite-size charge corrections, 16 runs: 2 to 3 s each on 4 vCPUs (AMD EPYC), summing to 43 s.", "Its runs, timed or not, include those on the perfect crystal, and any on an element, but not those behind its hull of competing phases."]}}